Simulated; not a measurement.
{"formula": "CaHf2Ir3", "space_group": "P4/mmm", "property": "phonon-limited electrical resistivity", "method": {"name": "An attempt at harmonic phonons and their coupling to the electrons by linear response in r²SCAN, without spin–orbit coupling, and then at the Boltzmann equation, whose result our own script scales to the converged plasma energy", "program": "dft", "known_error": "In our tests it gave 0.35 to 1.6 times the measured resistivities of 37 compounds, and typically 0.85 times."}, "notes": ["The DFT code relaxed the crystal again in r²SCAN, where its volume is the same. Linear response gave its harmonic phonons and their coupling to the electrons, on a mesh that stands for a supercell 13 Å wide. The electrons' smearing of 0.4 eV, with which the phonons were calculated, can hide a weak charge-density wave. For the sums over the Fermi surface, the phonons and their coupling were interpolated onto a much denser mesh.", "Spin–orbit coupling is left out, which may matter with Ir."], "caution": "Some of these results are doubtful; see the notes after them.", "structure": {"cell": {"a": 3.214, "c": 10.696}, "sites": [["Ca", "1a", 0, 0, 0], ["Hf", "2g", 0, 0, 0.3376], ["Ir", "1d", 0.5, 0.5, 0.5], ["Ir", "2h", 0.5, 0.5, 0.2005]], "relaxed_in": "r²SCAN", "starting_structure": "a calculated one from the Alexandria database"}, "values": {"resistivity_300K_microohm_cm": null}, "ground_state": {"method": "r²SCAN", "program": "dft", "energy_above_hull_meV_per_atom": 0, "magnetic_order": "ferromagnetic", "kind_of_order_is_decided_in_this_method": false}, "notes_on_the_results": {"notes": ["No value is given. The ground state has moments, which a run in PBEsol didn't keep, and this calculation is of the crystal without them.", "The run's numbers follow all the same. They may be far off.", "By the Boltzmann equation, phonons give a perfect crystal 13.3 μΩ cm at 300 K, as the inverse of its mean conductivity. It is 23.1 in the plane of a and b, and 7.14 along c.", "Carriers, in r²SCAN: a plasma energy of 4.36 eV, 0.47 states per eV per atom at the Fermi level, and a root mean square speed of 0.54 × 10⁶ m/s. The plasma energy is a root mean square over directions. It is 3.39 in the plane of a and b, and 5.83 along c.", "Scattering: λ = 0.23, and λ_tr = 0.23 with each collision counted by how much it turns the current. Half of λ_tr comes from phonons under 11.4 meV. The lifetime, by Drude's formula, is 19.4 fs.", "In μΩ cm, the resistivity is 1207 λ_tr over the square of the plasma energy in eV, times 0.98 for how fully 300 K excites the phonons, and times 0.92 for the rest: the current favours the states that scatter least, and the bands change within kT of the Fermi level. With only the temperature and the phonons' excitation changed, as in Ziman's formula, it rises by 0.349% per K at 300 K, and falls to 2.57 μΩ cm at 77 K, where that formula errs high. Half of the resistivity at 77 K comes from phonons under 11.1 meV.", "The mean free path, weighted by the current, is 13.1 nm. A square wire 8 nm wide along c, the best of three directions at right angles, would have 12.6 μΩ cm, if its walls scatter every electron diffusely. Wires in other directions may differ: in our two tests on cubic metals, they gave up to 7% more in NiAl, and about twice as much in ReO₃.", "By Drude's formula, the resistivity is scaled from the plasma energy on the Fermi surface's mesh to the converged one. The mean free path isn't scaled, and its change with the mesh isn't given. With an eighth of the points on the mesh for the Fermi surface, the resistivity comes out 3% lower, and changes by up to 6% along single directions, and the wire's differs by 1%. That is usually mostly the coarser mesh's own error, and no error bar. The full mesh's density of states is within 3% of the converged one. The phonons' own mesh wasn't refined. At q = (0, 0, 0.5), q = (0.5, 0, 0.5) and q = (0.5, 0.5, 0.5) in the reciprocal axes of the cell that is given, where a distortion would double the primitive cell, the phonons are merely interpolated, so an instability there could be missed.", "The remaining notes are on the crystal's structure and ground state.", "The magnetic order is undecided, since the lowest states are too close to rank with confidence. DFT often gives a metal weak moments that the real one lacks, so this one's may not be real."]}, "run_times": {"this_property": ["r²SCAN single point, 2 runs (6 atoms): 7 s (100 k-points) and 9 s (768 k-points) on 4 vCPUs (Intel Xeon 6975P-C).", "r²SCAN relaxation (6 atoms, 384 k-points, 4 steps): 6 s on 4 vCPUs (AMD EPYC 9R45).", "r²SCAN DFPT electron–phonon coupling with its ground state, Boltzmann resistivity and Eliashberg equations (6 atoms, 432 k-points, 16-point q-mesh, 8,192-point fine k- and q-mesh): 15 min on 60 vCPUs (AMD EPYC).", "Together these used 15 vCPU-hours."]}}